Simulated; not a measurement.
{"formula": "TiPt", "space_group": "Pnma", "property": "optical response and colour of a metal", "method": {"name": "r²SCAN", "program": "dft", "known_error": "In our tests on 21 metals, its reflectance near 633 nm missed the measured one by 4 percentage points in the median, but by 19 to 28 in copper, TiN and AuAl₂, and in an earlier test by 38 in VN."}, "notes": ["The spectrum is that of independent particles, without local fields or spin–orbit coupling. The free electrons' damping isn't calculated, but taken as 0.1 eV. The transitions between bands are smeared by 0.1 eV, and their lifetimes, which would smooth peaks and dips, are left out.", "A reflectance is a flat surface's at normal incidence, and the colour is that of its mirror reflection in daylight. They and ε are means over polarisations. The film is free-standing and has that mean ε, and the sunlight is AM1.5G. The sphere is far smaller than the wavelength, and a value for a range is a mean over photon energy.", "The lowest plasmon is taken as the first energy at which ε₁ rises through zero with an ε₂ under 2, or under 5 if that zero is sharp. The strongest peak of energy loss can lie far higher. Over 8 eV ε₁ often grazes zero, so the plasmon can be many eV wide, and another zero could have counted. Its energy hasn't been tested against measurement."], "values": {"unscreened_plasma_energy_of_free_electrons_eV": 2.86, "least_unscreened_plasma_energy_over_polarisations_eV": 2.19, "polarisation_of_plasmon_and_onset": "along a", "lowest_plasmon_eV": 12.0, "interband_onset_eV": null, "reflectance_percent": {"450 nm": 53, "550 nm": 51, "633 nm": 52, "650 nm": 53}, "permittivity_at_633_nm": {"ε1": 6.8, "ε2": 23}, "interband_ε2": {"0.5 eV": 40, "0.75 eV": 25, "1 eV": 26, "1.25 eV": 28, "1.5 eV": 33, "2 eV": 22, "3 eV": 17, "5 eV": 15}, "colour_CIELAB": {"L*": 77, "a*": 0, "b*": -1, "C*": 1}, "sunlight_absorbed_by_an_opaque_piece_percent": 46, "daylight_through_a_10_nm_film_percent": 20, "width_of_hyperbolic_range_eV": 0.0, "absorption_of_a_small_sphere_in_water_um2_per_um3": {"400 to 700 nm": 11, "700 to 1350 nm": 3.7}, "mean_interband_ε2_from_800_to_2500_nm": 29}, "structure": {"cell": {"a": 5.718, "b": 4.289, "c": 5.265}, "sites": [["Ti", "4c", 0.1667, 0.25, 0.1397], ["Pt", "4c", 0.0466, 0.25, 0.6647]], "relaxed_in": "r²SCAN", "starting_structure": "a calculated one from the Open Quantum Materials Database"}, "ground_state": {"method": "r²SCAN", "program": "dft", "energy_above_hull_meV_per_atom": 0, "magnetic_order": "none"}, "notes_on_the_results": {"notes": ["The free electrons' plasma energy is 2.86 eV (3.6 along a, 2.5 along b and 2.2 along c). The plasmon is given for light polarised along a, where the crystal conducts best. That polarisation's ε₁ first rises through zero at 0.96 eV, but with an ε₂ of 26 that is too damped to count as a plasmon. The lowest zero that is sharp, or has little loss, is the plasmon at 12.00 eV.", "Up to 8 eV, the mean ε₂ of the transitions between bands has a local peak of 33 at 1.5 eV. For light polarised along a, the ε₂ of the transitions between bands is already over 1 at 0.3 eV, the lowest energy that is looked at, so no onset is given. A clear window, in which it stays under 1 just above the plasmon, is looked for only where the plasmon lies under 5 eV.", "At 633 nm, depending on the polarisation, it reflects 53% along a, 51% along b and 52% along c, a contrast of 2 points.", "The absorption of a small sphere of it in water has no strong, clear peak between 0.5 and 5 eV, but rises to 36 μm² per μm³ by 5 eV. The sphere's plasmon needs ε₁ near −3.5 and a small ε₂.", "From 3.63 eV to 4.48 eV, ε₁ is negative for one polarisation and positive for another, and that is the widest of several such stretches. But to count as hyperbolic it has to be larger in size than ε₂ in both, and no such range is 0.05 eV wide. Within that stretch it comes nearest at 3.80 eV, where ε is −1.5 + 15i along a, 2.9 + 20i along b and 3.5 + 17i along c."]}, "run_times": {"this_property": ["r²SCAN single point with independent-particle optics (8 atoms, 480 k-points, 240-point k-mesh for the optics, 142 bands, k·p interpolation between the k-points): 2.3 min on 4 vCPUs (Intel Xeon)."]}}